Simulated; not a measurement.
{"formula": "Rb2BeHfSe4", "space_group": "Fddd", "property": "band gap", "method": {"name": "HSE06, without phonons or spin–orbit coupling, but for the values that name the coupling", "program": "dft", "known_error": "In our tests on 150 semiconductors to which it gave 1 to 4 eV, HSE06 missed the measured gap by 0.3 eV on average, and was up to about 1 eV too narrow in ionic ones."}, "notes": ["The change that spin–orbit coupling makes to the gap is from HSE06 made self-consistent with it."], "structure": {"origin_choice": 2, "cell": {"a": 5.822, "b": 13.837, "c": 24.781}, "sites": [["Rb", "16g", 0.125, 0.125, 0.447], ["Be", "8a", 0.125, 0.125, 0.125], ["Hf", "8b", 0.125, 0.125, 0.625], ["Se", "32h", 0.1005, 0.2775, 0.3214]], "relaxed_in": "r²SCAN+rVV10", "starting_structure": "a calculated one from the Alexandria database"}, "values": {"band_gap_eV": 3.31, "gap_type": "direct", "valence_top_at": "Γ", "conduction_bottom_at": "Γ", "least_direct_gap_eV": 3.31, "band_gap_with_spin_orbit_eV": 3.29, "least_direct_gap_with_spin_orbit_eV": 3.29}, "ground_state": {"method": "r²SCAN+rVV10", "program": "dft", "energy_above_hull_meV_per_atom": 64, "band_gap_eV": 2.78, "band_gap_with_spin_orbit_eV": 2.76, "magnetic_order": "none"}, "run_times": {"this_property": ["HSE06 single point with band energies, 2 runs (16 atoms): 18 s (12 k-points, bands at 1 k-point) and 48 s (24 k-points, bands at 2 k-points) on 16 vCPUs (Intel Xeon).", "HSE06+SOC single point with band energies (16 atoms, 12 k-points, bands at 1 k-point): 85 s on 32 vCPUs (Intel Xeon).", "Together these used 63 vCPU-minutes."]}}